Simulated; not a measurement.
{"formula": "K2LiTe2", "space_group": "C2/m", "property": "effective masses", "method": {"name": "r²SCAN+rVV10 without spin–orbit coupling or phonons, as the bare bands' conductivity masses, averaged over each edge's carriers at 300 K", "program": "The DFT code and BoltzTraP2 26.3.1", "known_error": "In our tests against HSE06 with spin–orbit coupling, r²SCAN's mean masses were 8% off for the electrons of 12 semiconductors and 13% off for the holes of nine, which were mostly too light."}, "notes": ["A carrier's mass is the harmonic mean over directions.", "The distance to the next band is the least at one k-point, among the states within 0.1 eV of the edge.", "Spin–orbit coupling on its heavy atoms can change the masses markedly.", "Coordinates of k are in the reciprocal axes of the conventional cell.", "The remaining notes are on the crystal's structure and ground state.", "The gap in r²SCAN+rVV10 is typically 20 to 30% too narrow, by our tests."], "structure": {"cell": {"a": 12.721, "b": 4.872, "c": 11.663, "beta": 108.37}, "sites": [["K", "4i", 0.0135, 0, 0.3441], ["K", "4i", 0.1738, 0, 0.0958], ["Li", "4i", 0.2602, 0, 0.5906], ["Te", "4i", 0.3267, 0, 0.3892], ["Te", "4i", 0.4668, 0, 0.106]], "relaxed_in": "r²SCAN+rVV10", "starting_structure": "a calculated one from the Alexandria database"}, "values": {"electron_mass_mₑ": 0.53, "electron_masses_by_direction_mₑ": {"at 18° from [10−1]": 0.2, "along b": 2.0, "at 12° from [101]": 4.6}, "electron_density_of_states_mass_mₑ": 1.3, "effective_density_of_conduction_states_at_300_K_per_cm3": 3.8e+19, "conduction_bottom_at": "zone-boundary point k = (0, 0, 0.5)", "distance_to_the_next_conduction_band_eV": 1.09, "hole_mass_mₑ": 1.3, "hole_masses_by_direction_mₑ": {"along b": 0.53, "at 6° from [10−1]": 4.6, "at 11° from [101]": 7.1}, "hole_density_of_states_mass_mₑ": 1.9, "effective_density_of_valence_states_at_300_K_per_cm3": 6.8e+19, "valence_top_at": "zone-boundary point k = (1, 0, 0)", "distance_to_the_next_valence_band_eV": 0.05}, "ground_state": {"method": "r²SCAN+rVV10", "program": "dft", "energy_above_hull_meV_per_atom": 63, "magnetic_order": "none"}, "run_times": {"this_property": ["r²SCAN+rVV10 single point with band energies, 6 runs (10 atoms, 30 k-points): from 10 s (bands at 53 k-points) to 24 s (bands at 264 k-points) on 16 vCPUs (Intel Xeon), summing to 95 s.", "r²SCAN+rVV10 single point with band energies (10 atoms, 30 k-points, bands at 1 k-point): 15 s on 4 vCPUs (Intel Xeon).", "BoltzTraP2, band interpolation and Boltzmann transport (10 atoms, 6 bands, 738 irreducible k-points): 37 s on 4 vCPUs (AMD EPYC).", "Together these used 29 vCPU-minutes."]}}